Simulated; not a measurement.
{"formula": "La4Rh2Au", "space_group": "I-42d", "property": "optical response and colour of a metal", "method": {"name": "r²SCAN", "program": "dft", "known_error": "In our tests on 21 metals, its reflectance near 633 nm missed the measured one by 4 percentage points in the median, but by 19 to 28 in copper, TiN and AuAl₂, and in an earlier test by 38 in VN."}, "notes": ["The spectrum is that of independent particles, without local fields or spin–orbit coupling. The free electrons' damping isn't calculated, but taken as 0.1 eV. The transitions between bands are smeared by 0.1 eV, and their lifetimes, which would smooth peaks and dips, are left out.", "A reflectance is a flat surface's at normal incidence, and the colour is that of its mirror reflection in daylight. They and ε are means over polarisations. The film is free-standing and has that mean ε, and the sunlight is AM1.5G. The sphere is far smaller than the wavelength, and a value for a range is a mean over photon energy. The dip is the lowest clear local minimum from 390 to 750 nm, and its place is only rough.", "r²SCAN misplaces the f levels of La, so the transitions from or to them are unreliable.", "The lowest plasmon is taken as the first energy at which ε₁ rises through zero with an ε₂ under 2, or under 5 if that zero is sharp. The strongest peak of energy loss can lie far higher. Over 8 eV ε₁ often grazes zero, so the plasmon can be many eV wide, and another zero could have counted. Its energy hasn't been tested against measurement."], "values": {"unscreened_plasma_energy_of_free_electrons_eV": 1.87, "least_unscreened_plasma_energy_over_polarisations_eV": 1.78, "polarisation_of_plasmon_and_onset": "none, as they are those of the mean ε", "lowest_plasmon_eV": 11.0, "interband_onset_eV": null, "reflectance_percent": {"450 nm": 51, "550 nm": 49, "633 nm": 54, "650 nm": 54}, "permittivity_at_633_nm": {"ε1": -1.3, "ε2": 19}, "dip_in_reflectance": {"wavelength_nm": 540, "reflectance_percent": 49}, "interband_ε2": {"0.5 eV": 71, "0.75 eV": 50, "1 eV": 43, "1.25 eV": 30, "1.5 eV": 23, "2 eV": 19, "3 eV": 16, "5 eV": 7.4}, "plasmonic_quality_−ε1/ε2_at_633_nm": 0.07, "colour_CIELAB": {"L*": 76, "a*": 4, "b*": 0, "C*": 4}, "sunlight_absorbed_by_an_opaque_piece_percent": 42, "daylight_through_a_10_nm_film_percent": 27, "width_of_hyperbolic_range_eV": 0.0, "absorption_of_a_small_sphere_in_water_um2_per_um3": {"400 to 700 nm": 15, "700 to 1350 nm": 5.3}, "mean_interband_ε2_from_800_to_2500_nm": 41}, "structure": {"cell": {"a": 9.289, "c": 8.838}, "sites": [["La", "16e", 0.0593, 0.1881, 0.3302], ["Rh", "8d", 0.3669, 0.25, 0.125], ["Au", "4a", 0, 0, 0]], "relaxed_in": "r²SCAN", "starting_structure": "a calculated one from the Alexandria database"}, "ground_state": {"method": "r²SCAN", "program": "dft", "energy_above_hull_meV_per_atom": 8, "magnetic_order": "none"}, "notes_on_the_results": {"notes": ["The free electrons' plasma energy is 1.87 eV (1.9 across c and 1.8 along c). The mean ε₁ first rises through zero at 0.68 eV, but with an ε₂ of 54 that is too damped to count as a plasmon. The lowest zero that is sharp, or has little loss, is the plasmon at 11.00 eV.", "The mean ε₂ of the transitions between bands is already over 1 at 0.3 eV, the lowest energy that is looked at, so no onset is given. A clear window, in which it stays under 1 just above the plasmon, is looked for only where the plasmon lies under 5 eV.", "At 633 nm, depending on the polarisation, it reflects 53% across c and 57% along c, a contrast of 4 points.", "The absorption of a small sphere of it in water has no strong, clear peak between 0.5 and 5 eV, but rises to 69 μm² per μm³ by 5 eV. The sphere's plasmon needs ε₁ near −3.5 and a small ε₂.", "From 0.77 eV to 1.74 eV, ε₁ is negative for one polarisation and positive for another, and that is the widest of several such stretches. But to count as hyperbolic it has to be larger in size than ε₂ in both, and no such range is 0.05 eV wide. Within that stretch it comes nearest at 1.55 eV, where ε is −4.4 + 21i across c and 5.3 + 26i along c."]}, "run_times": {"this_property": ["r²SCAN single point with independent-particle optics (14 atoms, 192 k-points, 318 bands, k·p interpolation between the k-points): 5.8 min on 4 vCPUs (AMD EPYC)."]}}